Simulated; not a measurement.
{"property": "XPS core-level shifts at a defect", "host": "bulk 2H-MoS₂", "formula": "MoS2", "space_group": "P6_3/mmc", "defect": "Nb on a site of Mo next to P on a site of S", "symbol": "Nb_Mo–P_S(0)", "charge": 0, "series": ["Core-level shifts of Nb in bulk 2H-MoS₂", "Core-level shifts of the host's atoms around a guest on a site of Mo next to P on a site of S in bulk 2H-MoS₂"], "method": "Every value is calculated by DFT, and not measured, in the plane-wave PAW program VASP 6.6.1. The cell has 120 sites, on the measured lattice (Physical Review B 65, 0921051, 2002), with one mean-value k-point, a cutoff of 320 eV and the PAW files Mo_sv, Nb_sv, P_GW and S_GW. The start is the lowest state of this charge in an earlier search of many sites, shapes and spins, in r²SCAN and HSE06. Its relaxation is in the meta-GGA r²SCAN, as a closed shell. That state's bonds, charges and core levels are used to choose at most three atoms, within 5.5 Å of the defect. On that structure, r²SCAN, the screened hybrid HSE06 and the GGA PBEsol give each one's binding energy as the difference of two total energies (ΔSCF), without and with a whole core hole. Its electron leaves the cell, the valence electrons relax, and the atoms and the other core electrons are held. The hole has no spin, and there is no spin–orbit coupling. Such an energy holds a constant of the PAW file, so only its shift is given, from a reference in the same supercell. Our own code aligns each cell with the perfect one by its far atoms' core levels, and takes out the potential of a charged defect's images, as Kumagai and Oba's point charges (Phys. Rev. B 89, 195205) in the crystal's calculated static permittivity. Bader charges are from critic2, with the smooth valence density summed in the whole density's basins, so they can differ from all-electron ones. The warm-ups start from neutral atoms' density, which in a charged cell draws a harmless warning from VASP's mixer (BRMIX).", "definitions": "A positive shift is to a higher binding energy. It's that between two peaks of one sample, with one Fermi level, in the limit of few defects. A defect that moves the Fermi level also moves all the peaks together, which isn't counted. A charged defect's own potential is counted, with no screening by free carriers or by a nearby defect of the other sign. The initial-state part is from the Kohn–Sham core level in the ground state, and the screening part is the rest, which is negative where the electrons screen the hole better than at the reference. The final state is the one that an SCF with a closed shell reached, and there are no satellites, widths or intensities. Few atoms lie beside a dilute defect, so a shift doesn't show that its peak could be seen. A small v is a vacancy.", "lab_check": "This method missed its lab check, whose mark was a mean miss of 25%. On 36 shifts of a host's atom with one or two known bonds changed, r²SCAN's mean miss was 0.63 eV, or 56% of the measured shifts' mean size (59% in HSE06 and 52% in PBEsol). Of the 34 that were measured at 0.3 eV or more, it gave 33 the right sign and 1 almost no shift, but it gave the smaller shift of Si–H in silicon the wrong sign. All are lines of O, C, Si, Ge or As, so no metal's line was checked, and none was measured at a lone defect in a bulk crystal. They are of the same bond at a surface, at an interface or in a film, where its strain, screening and charge differ. Our shift was too large in 13 of the 14 where our defect was charged (mostly O–H), and too small in 15 of the 22 where it was neutral. On 6 shifts between two forms of a guest, mostly in heavily doped or implanted samples, r²SCAN's mean miss was 2.55 eV (89%), with every sign right. Most of that miss is from two shifts in SiO₂ between forms of opposite charge, which it made about 2.5 times too large.", "known_error": "In our tests in r²SCAN, a cell about twice as large moved 35 shifts at 16 charged defects by a mean 0.02 eV (1.5% of their mean size) and at most 0.08, and 12 shifts at 6 neutral ones by a mean 0.04 eV (6%) and at most 0.15, at a deep defect in silicon. A cutoff of 600 eV with harder PAW files for the light elements moved 20 shifts by a mean 0.01 eV (0.7%). Like atoms' core levels in the perfect cells differ by up to 0.04 eV, and mostly by under 0.01, so a shift of under 0.1 eV means little. Searching 61 defects again, with three times the random moves, found a lower state at 7 of their 183 stable charges (4%).", "notes": ["In our tests on a few gas molecules, the frozen core of this PAW file for P made P 2p shifts about 8% larger than all-electron ΔSCF's in PySCF.", "In our tests on a few gas molecules, the frozen core of this PAW file for S made S 2p shifts about 6% larger than all-electron ΔSCF's in PySCF."], "lines": [{"line": "P 2p", "atom": "P1", "which": "the defect's own P", "neighbours_in_r²SCAN": "2 Mo at 2.40 Å and 1 Nb at 2.46 Å", "Bader_charge_in_r²SCAN_e": -0.49, "against": "the line of P_S(-1) in the same crystal", "no_value": {"r²SCAN": "With the core hole, holes spilt into the valence band."}}, {"line": "Nb 3d", "atom": "Nb2", "which": "the defect's own Nb", "neighbours_in_r²SCAN": "5 S at 2.44 to 2.45 Å and 1 P at 2.46 Å", "Bader_charge_in_r²SCAN_e": 1.58, "against": "the line of Nb_Mo(-1) in the same crystal", "shift_eV": {"r²SCAN": 0.03, "PBEsol": 0.03}, "no_value": {"HSE06": "With the core hole, the far atoms feel about half of the usual charge or less, by a rough test of ours. So unless a filled defect level is only polarised, the valence band may have given the defect much of an electron, leaving a hole spread over the cell, whose energy this cell can't give."}, "agreement_between_methods": "The two methods agree that it's within 0.1 eV of zero. They span 0.00 eV.", "parts_in_r²SCAN_eV": {"initial_state": 0.14, "screening": -0.11}, "alignment_and_images_included_in_r²SCAN_eV": 0.2, "reference_sites_in_r²SCAN": [{"neighbours": "6 S at 2.44 Å", "Bader_charge_e": 1.62}]}, {"line": "S 2p", "atom": "S8", "which": "the S whose bonds the defect changes most, or one of several such, which is on or near a site of its own, 2.5 Å from the nearest part of the defect", "neighbours_in_r²SCAN": "2 Mo at 2.40 Å and 1 Nb at 2.45 Å", "Bader_charge_in_r²SCAN_e": -0.7, "against": "the line of S in the perfect crystal", "shift_eV": {"r²SCAN": -0.52, "HSE06": -0.51, "PBEsol": -0.51}, "agreement_between_methods": "The three methods agree on the sign. They span 0.01 eV, or 2% of their mean size.", "parts_in_r²SCAN_eV": {"initial_state": -0.52, "screening": 0.0}, "alignment_and_images_included_in_r²SCAN_eV": -0.06, "reference_sites_in_r²SCAN": [{"neighbours": "3 Mo at 2.40 Å", "Bader_charge_e": -0.62}]}], "structure_in_r²SCAN": {"shape": "One P lies on a 3-fold site of S, with 2 Mo at 2.40 Å and 1 Nb at 2.46 Å. One Nb lies on a 6-fold site of Mo, with 5 S at 2.44 to 2.45 Å and 1 P at 2.46 Å. Those two atoms are 2.46 Å apart.", "largest_force_eV_per_Å": 0.02, "triplet_above_the_closed_shell_at_this_structure_and_k_point_eV": 0.3, "nearest_and_most_shifted_atoms": {"columns": "atom, x, y and z (Å from the defect's middle), Bader charge (e), and initial-state shift (eV; Mo 3d, Nb 3d, P 2p and S 2p) from its own site in the perfect crystal, or for one of the defect's own atoms from its reference", "rows": ["P1 -0.819 -0.473 0.783 -0.49 +0.32", "Nb2 0.819 0.474 -0.783 +1.58 +0.14", "Mo3 -2.380 0.448 -0.786 +1.16 -0.47", "Mo4 -0.801 -2.289 -0.787 +1.15 -0.47", "S5 2.439 -0.473 0.770 -0.70 -0.38", "S6 0.814 2.356 0.768 -0.69 -0.38", "S7 2.436 -0.479 -2.356 -0.70 -0.45", "S8 -0.809 -0.468 -2.355 -0.70 -0.52", "S9 0.806 2.355 -2.354 -0.70 -0.45", "S10 -3.966 -0.465 0.758 -0.63 -0.16", "S11 -2.384 -3.210 0.757 -0.63 -0.15", "S12 0.813 -3.186 0.753 -0.64 -0.17", "S13 -2.353 2.299 0.752 -0.64 -0.18", "Mo14 4.001 0.457 -0.796 +1.24 -0.22", "Mo15 2.402 3.243 -0.797 +1.24 -0.20", "Mo16 2.422 -2.299 -0.787 +1.24 -0.21", "S17 -2.344 2.301 -2.336 -0.64 -0.23"]}, "references": {"Nb_Mo(-1)": "One Nb lies on a 6-fold site of Mo, with 6 S at 2.44 Å.", "P_S(-1)": "One P lies on a 3-fold site of S, with 3 Mo at 2.44 Å."}, "primitive_cell_Å": ["3.1690 0.0000 0.0000", "-1.5845 2.7444 0.0000", "0.0000 0.0000 12.3240"], "supercell_matrix": [[4, 0, 0], [0, -1, -1], [3, 5, 0]], "nearest_image_Å": 12.7}, "run_times": ["r²SCAN relaxation in VASP, with core levels and a triplet's single point, 3 runs (120 atoms): 335 to 724 s each on 16 vCPUs (AMD EPYC).", "r²SCAN relaxation of the perfect cell in VASP, with core levels (120 atoms): 196 s on 16 vCPUs (AMD EPYC).", "r²SCAN single point in VASP, and its Bader charges in critic2, 4 runs (120 atoms): 137 to 260 s each on 16 vCPUs (AMD EPYC, Intel Xeon).", "r²SCAN single points without a core hole and with each, in VASP, from a semilocal warm-up, 4 runs (120 atoms): 369 to 955 s each on 16 vCPUs (AMD EPYC, Intel Xeon).", "HSE06 single point without a core hole, in VASP, from a semilocal warm-up, 3 runs (120 atoms): 993 to 1,398 s each on 16 vCPUs (AMD EPYC).", "HSE06 single point with a core hole, in VASP, from a semilocal warm-up, 4 runs (120 atoms): 813 to 1,126 s each on 16 vCPUs (AMD EPYC, Intel Xeon).", "PBEsol single points without a core hole and with each, in VASP, from a semilocal warm-up, 3 runs (120 atoms): 154 to 436 s each on 16 vCPUs (AMD EPYC).", "PBEsol single point without a core hole, in VASP, from a semilocal warm-up (120 atoms): 152 s on 16 vCPUs (AMD EPYC)."]}